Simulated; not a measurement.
{"material": "amorphous Zr₀.₈Ge₀.₂O₂ on 4H-SiC", "family": "amorphous insulators on GaN and silicon carbide", "design": {"channel": "4H-SiC", "host": "Zr", "guest": "Ge", "share": 0.2, "nitrogen": 0}, "what": "one periodic stack of amorphous Zr₀.₈Ge₀.₂O₂ and 4H-SiC(0001), with two interfaces", "formula": "Zr24C120Ge6H24O72Si120", "method": "Quenched from the melt with the learned potential PET-MAD, and partly relaxed in r²SCAN with the channel's inner planes held. The barriers use this stack's line-up, HSE06 edges for the channel, and dielectric-dependent PBE0 edges for the vibrating glass. The channel is two mirrored halves, whose backs are capped with hydrogen and face each other across a gap.", "check_against_measurements": {"summary": "Barriers for holes were compared with 18 photoemission values from three groups, mostly of simple oxides on GaN. A change of insulator within one group's values was 0.63 eV off, against 1.03 eV for predicting no change, but among the metal oxides alone it was hardly better than predicting no change. Barriers for electrons failed the same check (1.6 eV off, no better than no change), and oxynitrides, the interface's own dipole and the other properties are unchecked.", "properties": {"barrier for holes": {"bar": "missed, with an error in a change of 0.63 eV, where 0.5 was allowed and predicting no change gives 1.03", "least_change_taken_as_resolved": "0.65 eV"}}, "failed": {"barrier for electrons": "an error in a change of 1.63 eV, against a bar of 0.50 and 1.60 for predicting no change"}}, "known_limit": "Against 12 measured cases on GaN and SiC, ten of this method's conduction edges were within about 0.8 eV, as often high as low. MgO's was about 3 eV too low, and that of an oxide of Al and Ti 1.5 eV too high. So a change in the barrier for electrons between insulators was no better than predicting none.", "caveats": ["By our own rule, a cell is partly crystallised if its cations' strongest Bragg peak is over half a perfect crystal's. Glassy ones have 0.15 to 0.4 of it, and some lie between.", "The hybrid's gaps of these glasses can miss those of real films by about 2 eV either way. Silica's is 9.9 eV against a measured 8.9 (Afanas'ev and Stesmans, 2000), and MgO's barriers on GaN are 2.3 eV for holes and 0.1 for electrons, against a measured 1.2 and 2.8 (Supardan and colleagues, 2019)."], "quench_ps": 13.8, "partly_crystallised": false, "strongest_bragg_peak_of_the_cations": 0.45, "barriers_ev": {"electrons": 0.51, "holes": 2.199}, "r2scan_gap_at_one_k_point_ev": 2.849, "largest_force_left_ev_angstrom": 0.039, "structure_from_learned_potential": {"lattice_angstrom": [[9.228, 5.328, 0.0], [-9.228, 5.328, 0.0], [0.0, 0.0, 43.357]], "sites_fractional": [["Si", 0.0019, 0.5037, 0.6304], ["Si", 0.1661, 0.835, 0.6327], ["Si", 0.9993, 0.0036, 0.633], ["Si", 0.1663, 0.3335, 0.6323], ["Si", 0.3336, 0.6673, 0.6322], ["Si", 0.3293, 0.164, 0.6314], ["Si", 0.4974, 0.4982, 0.6327], ["Si", 0.6663, 0.8368, 0.6327], ["Si", 0.4996, 0.0023, 0.6321], ["Si", 0.6673, 0.3398, 0.6342], ["Si", 0.8358, 0.6723, 0.6324], ["Si", 0.8355, 0.1722, 0.6334], ["C", 0.1685, 0.6705, 0.6174], ["C", 0.3323, 0.9998, 0.6173], ["C", 0.1653, 0.1672, 0.6173], ["C", 0.3333, 0.5001, 0.6178], ["C", 0.5001, 0.8354, 0.6179], ["C", 0.4994, 0.3328, 0.6185], ["C", 0.6651, 0.6675, 0.6189], ["C", 0.8334, 0.0037, 0.6181], ["C", 0.6682, 0.1724, 0.6194], ["C", 0.8321, 0.5027, 0.6179], ["C", 0.0014, 0.8378, 0.6178], ["C", 0.0008, 0.3351, 0.6175], ["Si", 0.1672, 0.6678, 0.574], ["Si", 0.3327, 0.9996, 0.574], ["Si", 0.1661, 0.1664, 0.574], ["Si", 0.3333, 0.4998, 0.5742], ["Si", 0.5, 0.8337, 0.5743], ["Si", 0.5003, 0.3332, 0.5744], ["Si", 0.6662, 0.6668, 0.5746], ["Si", 0.8335, 0.0009, 0.5745], ["Si", 0.6672, 0.1682, 0.5748], ["Si", 0.8324, 0.5, 0.5742], ["Si", 0.0004, 0.8344, 0.5743], ["Si", 0.0, 0.333, 0.5741], ["C", 0.1667, 0.5, 0.5596], ["C", 0.3333, 0.8333, 0.5596], ["C", 0.1667, 1.0, 0.5596], ["C", 0.3333, 0.3333, 0.5596], ["C", 0.5, 0.6667, 0.5596], ["C", 0.5, 0.1667, 0.5596], ["C", 0.6667, 0.5, 0.5596], ["C", 0.8333, 0.8333, 0.5596], ["C", 0.6667, 1.0, 0.5596], ["C", 0.8333, 0.3333, 0.5596], ["C", 0.0, 0.6667, 0.5596], ["C", 0.0, 0.1667, 0.5596], ["Si", 0.1667, 0.5, 0.5159], ["Si", 0.3333, 0.8333, 0.5159], ["Si", 0.1667, 1.0, 0.5159], ["Si", 0.3333, 0.3333, 0.5159], ["Si", 0.5, 0.6667, 0.5159], ["Si", 0.5, 0.1667, 0.5159], ["Si", 0.6667, 0.5, 0.5159], ["Si", 0.8333, 0.8333, 0.5159], ["Si", 0.6667, 1.0, 0.5159], ["Si", 0.8333, 0.3333, 0.5159], ["Si", 0.0, 0.6667, 0.5159], ["Si", 0.0, 0.1667, 0.5159], ["C", 0.1667, 0.6667, 0.5014], ["C", 0.3333, 0.0, 0.5014], ["C", 0.1667, 0.1667, 0.5014], ["C", 0.3333, 0.5, 0.5014], ["C", 0.5, 0.8333, 0.5014], ["C", 0.5, 0.3333, 0.5014], ["C", 0.6667, 0.6667, 0.5014], ["C", 0.8333, 0.0, 0.5014], ["C", 0.6667, 0.1667, 0.5014], ["C", 0.8333, 0.5, 0.5014], ["C", 0.0, 0.8333, 0.5014], ["C", 0.0, 0.3333, 0.5014], ["Si", 0.1667, 0.6667, 0.4578], ["Si", 0.3333, 0.0, 0.4578], ["Si", 0.1667, 0.1667, 0.4578], ["Si", 0.3333, 0.5, 0.4578], ["Si", 0.5, 0.8333, 0.4578], ["Si", 0.5, 0.3333, 0.4578], ["Si", 0.6667, 0.6667, 0.4578], ["Si", 0.8333, 0.0, 0.4578], ["Si", 0.6667, 0.1667, 0.4578], ["Si", 0.8333, 0.5, 0.4578], ["Si", 0.0, 0.8333, 0.4578], ["Si", 0.0, 0.3333, 0.4578], ["C", 1.0, 0.5, 0.4434], ["C", 0.1667, 0.8333, 0.4434], ["C", 0.0, 0.0, 0.4434], ["C", 0.1667, 0.3333, 0.4434], ["C", 0.3333, 0.6667, 0.4434], ["C", 0.3333, 0.1667, 0.4434], ["C", 0.5, 0.5, 0.4434], ["C", 0.6667, 0.8333, 0.4434], ["C", 0.5, 1.0, 0.4434], ["C", 0.6667, 0.3333, 0.4434], ["C", 0.8333, 0.6667, 0.4434], ["C", 0.8333, 0.1667, 0.4434], ["Si", 1.0, 0.5, 0.3998], ["Si", 0.1667, 0.8333, 0.3998], ["Si", 0.0, 0.0, 0.3998], ["Si", 0.1667, 0.3333, 0.3998], ["Si", 0.3333, 0.6667, 0.3998], ["Si", 0.3333, 0.1667, 0.3998], ["Si", 0.5, 0.5, 0.3998], ["Si", 0.6667, 0.8333, 0.3998], ["Si", 0.5, 1.0, 0.3998], ["Si", 0.6667, 0.3333, 0.3998], ["Si", 0.8333, 0.6667, 0.3998], ["Si", 0.8333, 0.1667, 0.3998], ["C", 0.1667, 0.6667, 0.3852], ["C", 0.3333, 0.0, 0.3852], ["C", 0.1667, 0.1667, 0.3852], ["C", 0.3333, 0.5, 0.3852], ["C", 0.5, 0.8333, 0.3852], ["C", 0.5, 0.3333, 0.3852], ["C", 0.6667, 0.6667, 0.3852], ["C", 0.8333, 0.0, 0.3852], ["C", 0.6667, 0.1667, 0.3852], ["C", 0.8333, 0.5, 0.3852], ["C", 0.0, 0.8333, 0.3852], ["C", 0.0, 0.3333, 0.3852], ["H", 0.1667, 0.6667, 0.3605], ["H", 0.3333, 0.0, 0.3605], ["H", 0.1667, 0.1667, 0.3605], ["H", 0.3333, 0.5, 0.3605], ["H", 0.5, 0.8333, 0.3605], ["H", 0.5, 0.3333, 0.3605], ["H", 0.6667, 0.6667, 0.3605], ["H", 0.8333, 0.0, 0.3605], ["H", 0.6667, 0.1667, 0.3605], ["H", 0.8333, 0.5, 0.3605], ["H", 0.0, 0.8333, 0.3605], ["H", 0.0, 0.3333, 0.3605], ["Si", 0.0003, 0.5012, 0.9997], ["Si", 0.1658, 0.8331, 0.9989], ["Si", 0.003, 0.0007, 0.9998], ["Si", 0.1704, 0.3368, 0.0008], ["Si", 0.3349, 0.6662, 0.0007], ["Si", 0.3326, 0.1669, 0.0007], ["Si", 0.4998, 0.5016, 0.0009], ["Si", 0.6667, 0.8371, 1.0], ["Si", 0.4972, 0.9998, 0.0001], ["Si", 0.6625, 0.338, 0.9982], ["Si", 0.8359, 0.6693, 0.9993], ["Si", 0.8377, 0.1702, 0.0001], ["C", 0.1679, 0.6677, 0.0139], ["C", 0.3317, 1.0, 0.0146], ["C", 0.1663, 0.1682, 0.0146], ["C", 0.3344, 0.5014, 0.0154], ["C", 0.4998, 0.8342, 0.0149], ["C", 0.4986, 0.3346, 0.0149], ["C", 0.6677, 0.6692, 0.0137], ["C", 0.8355, 0.0017, 0.0142], ["C", 0.6674, 0.17, 0.0125], ["C", 0.8324, 0.5005, 0.0137], ["C", 0.0013, 0.835, 0.0146], ["C", 0.0027, 0.3357, 0.0147], ["Si", 0.1668, 0.6671, 0.0577], ["Si", 0.3327, 0.9996, 0.0579], ["Si", 0.1663, 0.1667, 0.0581], ["Si", 0.3334, 0.5002, 0.0586], ["Si", 0.4998, 0.8334, 0.0582], ["Si", 0.5001, 0.3335, 0.0581], ["Si", 0.6671, 0.6673, 0.0577], ["Si", 0.8339, 0.0002, 0.0579], ["Si", 0.6669, 0.1677, 0.0572], ["Si", 0.8329, 0.4999, 0.0575], ["Si", 0.0003, 0.8337, 0.0579], ["Si", 0.0004, 0.3337, 0.0581], ["C", 0.1667, 0.5, 0.0725], ["C", 0.3333, 0.8333, 0.0725], ["C", 0.1667, 1.0, 0.0725], ["C", 0.3333, 0.3333, 0.0725], ["C", 0.5, 0.6667, 0.0725], ["C", 0.5, 0.1667, 0.0725], ["C", 0.6667, 0.5, 0.0725], ["C", 0.8333, 0.8333, 0.0725], ["C", 0.6667, 1.0, 0.0725], ["C", 0.8333, 0.3333, 0.0725], ["C", 0.0, 0.6667, 0.0725], ["C", 0.0, 0.1667, 0.0725], ["Si", 0.1667, 0.5, 0.1161], ["Si", 0.3333, 0.8333, 0.1161], ["Si", 0.1667, 1.0, 0.1161], ["Si", 0.3333, 0.3333, 0.1161], ["Si", 0.5, 0.6667, 0.1161], ["Si", 0.5, 0.1667, 0.1161], ["Si", 0.6667, 0.5, 0.1161], ["Si", 0.8333, 0.8333, 0.1161], ["Si", 0.6667, 1.0, 0.1161], ["Si", 0.8333, 0.3333, 0.1161], ["Si", 0.0, 0.6667, 0.1161], ["Si", 0.0, 0.1667, 0.1161], ["C", 0.1667, 0.6667, 0.1307], ["C", 0.3333, 0.0, 0.1307], ["C", 0.1667, 0.1667, 0.1307], ["C", 0.3333, 0.5, 0.1307], ["C", 0.5, 0.8333, 0.1307], ["C", 0.5, 0.3333, 0.1307], ["C", 0.6667, 0.6667, 0.1307], ["C", 0.8333, 0.0, 0.1307], ["C", 0.6667, 0.1667, 0.1307], ["C", 0.8333, 0.5, 0.1307], ["C", 0.0, 0.8333, 0.1307], ["C", 0.0, 0.3333, 0.1307], ["Si", 0.1667, 0.6667, 0.1742], ["Si", 0.3333, 0.0, 0.1742], ["Si", 0.1667, 0.1667, 0.1742], ["Si", 0.3333, 0.5, 0.1742], ["Si", 0.5, 0.8333, 0.1742], ["Si", 0.5, 0.3333, 0.1742], ["Si", 0.6667, 0.6667, 0.1742], ["Si", 0.8333, 0.0, 0.1742], ["Si", 0.6667, 0.1667, 0.1742], ["Si", 0.8333, 0.5, 0.1742], ["Si", 0.0, 0.8333, 0.1742], ["Si", 0.0, 0.3333, 0.1742], ["C", 1.0, 0.5, 0.1886], ["C", 0.1667, 0.8333, 0.1886], ["C", 0.0, 0.0, 0.1886], ["C", 0.1667, 0.3333, 0.1886], ["C", 0.3333, 0.6667, 0.1886], ["C", 0.3333, 0.1667, 0.1886], ["C", 0.5, 0.5, 0.1886], ["C", 0.6667, 0.8333, 0.1886], ["C", 0.5, 1.0, 0.1886], ["C", 0.6667, 0.3333, 0.1886], ["C", 0.8333, 0.6667, 0.1886], ["C", 0.8333, 0.1667, 0.1886], ["Si", 1.0, 0.5, 0.2323], ["Si", 0.1667, 0.8333, 0.2323], ["Si", 0.0, 0.0, 0.2323], ["Si", 0.1667, 0.3333, 0.2323], ["Si", 0.3333, 0.6667, 0.2323], ["Si", 0.3333, 0.1667, 0.2323], ["Si", 0.5, 0.5, 0.2323], ["Si", 0.6667, 0.8333, 0.2323], ["Si", 0.5, 1.0, 0.2323], ["Si", 0.6667, 0.3333, 0.2323], ["Si", 0.8333, 0.6667, 0.2323], ["Si", 0.8333, 0.1667, 0.2323], ["C", 0.1667, 0.6667, 0.2468], ["C", 0.3333, 0.0, 0.2468], ["C", 0.1667, 0.1667, 0.2468], ["C", 0.3333, 0.5, 0.2468], ["C", 0.5, 0.8333, 0.2468], ["C", 0.5, 0.3333, 0.2468], ["C", 0.6667, 0.6667, 0.2468], ["C", 0.8333, 0.0, 0.2468], ["C", 0.6667, 0.1667, 0.2468], ["C", 0.8333, 0.5, 0.2468], ["C", 0.0, 0.8333, 0.2468], ["C", 0.0, 0.3333, 0.2468], ["H", 0.1667, 0.6667, 0.2715], ["H", 0.3333, 0.0, 0.2715], ["H", 0.1667, 0.1667, 0.2715], ["H", 0.3333, 0.5, 0.2715], ["H", 0.5, 0.8333, 0.2715], ["H", 0.5, 0.3333, 0.2715], ["H", 0.6667, 0.6667, 0.2715], ["H", 0.8333, 0.0, 0.2715], ["H", 0.6667, 0.1667, 0.2715], ["H", 0.8333, 0.5, 0.2715], ["H", 0.0, 0.8333, 0.2715], ["H", 0.0, 0.3333, 0.2715], ["Zr", 0.6704, 0.221, 0.878], ["O", 0.8502, 0.6858, 0.6695], ["O", 0.3935, 0.6564, 0.7565], ["Zr", 0.6181, 0.7044, 0.8182], ["O", 0.6823, 0.3866, 0.7702], ["O", 0.8083, 0.2468, 0.735], ["Zr", 0.2722, 0.6113, 0.8674], ["Zr", 0.8967, 0.4096, 0.7052], ["O", 0.2072, 0.489, 0.911], ["Zr", 0.2826, 0.598, 0.7127], ["O", 0.0666, 0.8347, 0.8432], ["O", 0.323, 0.7971, 0.8976], ["O", 0.4903, 0.4989, 0.9628], ["O", 0.7395, 0.3909, 0.8525], ["O", 0.318, 0.9122, 0.7841], ["O", 0.8506, 0.8469, 0.7214], ["O", 0.5629, 0.8606, 0.8051], ["O", 0.9972, 0.7895, 0.7579], ["O", 0.6944, 0.9616, 0.7431], ["O", 0.1678, 0.0007, 0.7195], ["Zr", 0.4719, 0.8474, 0.9312], ["O", 0.8821, 0.5758, 0.723], ["O", 0.672, 0.3601, 0.6745], ["O", 0.348, 0.6574, 0.9623], ["O", 0.4389, 0.6019, 0.849], ["Zr", 0.7706, 0.6004, 0.7621], ["Zr", 0.352, 0.0028, 0.7005], ["Zr", 0.6597, 0.6945, 0.8888], ["O", 0.9928, 0.6569, 0.8939], ["Zr", 0.9971, 0.7753, 0.9291], ["O", 0.9307, 0.6075, 0.8044], ["Zr", 0.0053, 0.3577, 0.9307], ["O", 0.4806, 0.983, 0.963], ["O", 0.8388, 0.1785, 0.6719], ["Ge", 0.5462, 0.3681, 0.9294], ["O", 0.2889, 0.3985, 0.727], ["Ge", 0.23, 0.1475, 0.8185], ["O", 0.4808, 0.6605, 0.9135], ["Ge", 0.3499, 0.5037, 0.9377], ["O", 0.6572, 0.9859, 0.9099], ["O", 0.3167, 0.8049, 0.7222], ["Ge", 0.6353, 0.981, 0.8376], ["O", 0.3337, 0.6577, 0.6693], ["Zr", 0.1908, 0.1449, 0.9288], ["O", 0.4911, 0.0076, 0.6694], ["Zr", 0.1103, 0.8074, 0.799], ["Zr", 0.3463, 0.4513, 0.7711], ["O", 0.8475, 0.6764, 0.9621], ["O", 0.7863, 0.7907, 0.786], ["O", 0.2455, 0.748, 0.8393], ["O", 0.317, 0.1524, 0.6693], ["Zr", 0.1908, 0.2008, 0.7025], ["Zr", 0.4572, 0.8775, 0.7614], ["O", 0.5209, 0.2211, 0.9062], ["Zr", 0.2619, 0.9134, 0.8666], ["O", 0.5513, 0.5406, 0.7888], ["O", 0.1531, 0.823, 0.9615], ["Ge", 0.5628, 0.4158, 0.6983], ["Zr", 0.894, 0.5943, 0.851], ["O", 0.7925, 0.1535, 0.8433], ["O", 0.0031, 0.5053, 0.6674], ["O", 0.0208, 0.1712, 0.9145], ["O", 0.6751, 0.8544, 0.6703], ["O", 0.4957, 0.062, 0.7359], ["O", 0.1854, 0.3498, 0.9621], ["O", 0.0013, 0.4916, 0.9624], ["O", 0.3654, 0.3521, 0.9178], ["O", 0.3282, 0.0981, 0.8417], ["O", 0.6185, 0.1097, 0.7869], ["O", 0.6227, 0.5445, 0.7273], ["O", 0.1665, 0.3221, 0.6699], ["O", 0.0114, 0.0036, 0.961], ["O", 0.8417, 0.3039, 0.9049], ["O", 0.7386, 0.6533, 0.8487], ["O", 0.6567, 0.5267, 0.9086], ["O", 0.1031, 0.0059, 0.7946], ["O", 0.9002, 0.1238, 0.7876], ["Zr", 0.9446, 0.9614, 0.7617], ["O", 0.6672, 0.8571, 0.9623], ["O", 0.0024, 0.1264, 0.7277], ["Zr", 0.99, 0.788, 0.704], ["O", 0.3497, 0.2539, 0.7879], ["O", 0.1645, 0.84, 0.6712], ["O", 0.6448, 0.349, 0.9608], ["Ge", 0.7657, 0.127, 0.7646], ["Zr", 0.5066, 0.2103, 0.767], ["O", 0.681, 0.8605, 0.8563], ["O", 0.8606, 0.1761, 0.9622], ["O", 0.3243, 0.1657, 0.9633], ["Zr", 0.8285, 0.0048, 0.9317], ["O", 0.1708, 0.3934, 0.7946], ["O", 0.1669, 0.973, 0.9055], ["O", 0.0856, 0.4897, 0.7251], ["O", 0.4407, 0.2559, 0.7204], ["O", 0.0725, 0.4552, 0.8523], ["Zr", 0.0142, 0.2828, 0.826], ["O", 0.9962, 0.0117, 0.6716], ["Zr", 0.8126, 0.004, 0.699], ["O", 0.4881, 0.4808, 0.6708], ["O", 0.1329, 0.203, 0.8415], ["O", 0.5126, 0.0169, 0.8574], ["O", 0.8436, 0.838, 0.9108]]}, "structure_after_r2scan": {"lattice_angstrom": [[9.228, 5.328, 0.0], [-9.228, 5.328, 0.0], [0.0, 0.0, 43.357]], "sites_fractional": [["Si", 0.0007, 0.5012, 0.6305], ["Si", 0.1644, 0.8316, 0.6322], ["Si", 0.9985, 0.0035, 0.6326], ["Si", 0.167, 0.333, 0.6326], ["Si", 0.3332, 0.665, 0.6319], ["Si", 0.3286, 0.1616, 0.6314], ["Si", 0.4971, 0.4963, 0.6327], ["Si", 0.6661, 0.8363, 0.6328], ["Si", 0.4988, 0.0002, 0.6317], ["Si", 0.6666, 0.3374, 0.6334], ["Si", 0.8348, 0.67, 0.6322], ["Si", 0.835, 0.1706, 0.6325], ["C", 0.1673, 0.6677, 0.6174], ["C", 0.3313, 0.9977, 0.6172], ["C", 0.1655, 0.1668, 0.6174], ["C", 0.3334, 0.4987, 0.6177], ["C", 0.4995, 0.8336, 0.6179], ["C", 0.4985, 0.3309, 0.6184], ["C", 0.6646, 0.6664, 0.6191], ["C", 0.8326, 0.0023, 0.6178], ["C", 0.6672, 0.1702, 0.619], ["C", 0.832, 0.5011, 0.6178], ["C", 0.0003, 0.8366, 0.6179], ["C", 0.0012, 0.3341, 0.6175], ["Si", 0.1671, 0.6672, 0.574], ["Si", 0.3325, 0.9991, 0.5739], ["Si", 0.1661, 0.1665, 0.5741], ["Si", 0.3333, 0.4995, 0.5742], ["Si", 0.4999, 0.8332, 0.5743], ["Si", 0.5, 0.3328, 0.5743], ["Si", 0.666, 0.6666, 0.5747], ["Si", 0.8334, 0.0005, 0.5743], ["Si", 0.667, 0.1678, 0.5746], ["Si", 0.8325, 0.4998, 0.5741], ["Si", 0.0003, 0.8343, 0.5743], ["Si", 0.0004, 0.333, 0.5741], ["C", 0.1667, 0.5, 0.5596], ["C", 0.3333, 0.8333, 0.5596], ["C", 0.1667, 1.0, 0.5596], ["C", 0.3333, 0.3333, 0.5596], ["C", 0.5, 0.6667, 0.5596], ["C", 0.5, 0.1667, 0.5596], ["C", 0.6667, 0.5, 0.5596], ["C", 0.8333, 0.8333, 0.5596], ["C", 0.6667, 1.0, 0.5596], ["C", 0.8333, 0.3333, 0.5596], ["C", 0.0, 0.6667, 0.5596], ["C", 0.0, 0.1667, 0.5596], ["Si", 0.1667, 0.5, 0.5159], ["Si", 0.3333, 0.8333, 0.5159], ["Si", 0.1667, 1.0, 0.5159], ["Si", 0.3333, 0.3333, 0.5159], ["Si", 0.5, 0.6667, 0.5159], ["Si", 0.5, 0.1667, 0.5159], ["Si", 0.6667, 0.5, 0.5159], ["Si", 0.8333, 0.8333, 0.5159], ["Si", 0.6667, 1.0, 0.5159], ["Si", 0.8333, 0.3333, 0.5159], ["Si", 0.0, 0.6667, 0.5159], ["Si", 0.0, 0.1667, 0.5159], ["C", 0.1667, 0.6667, 0.5014], ["C", 0.3333, 0.0, 0.5014], ["C", 0.1667, 0.1667, 0.5014], ["C", 0.3333, 0.5, 0.5014], ["C", 0.5, 0.8333, 0.5014], ["C", 0.5, 0.3333, 0.5014], ["C", 0.6667, 0.6667, 0.5014], ["C", 0.8333, 0.0, 0.5014], ["C", 0.6667, 0.1667, 0.5014], ["C", 0.8333, 0.5, 0.5014], ["C", 0.0, 0.8333, 0.5014], ["C", 0.0, 0.3333, 0.5014], ["Si", 0.1667, 0.6667, 0.4578], ["Si", 0.3333, 0.0, 0.4578], ["Si", 0.1667, 0.1667, 0.4578], ["Si", 0.3333, 0.5, 0.4578], ["Si", 0.5, 0.8333, 0.4578], ["Si", 0.5, 0.3333, 0.4578], ["Si", 0.6667, 0.6667, 0.4578], ["Si", 0.8333, 0.0, 0.4578], ["Si", 0.6667, 0.1667, 0.4578], ["Si", 0.8333, 0.5, 0.4578], ["Si", 0.0, 0.8333, 0.4578], ["Si", 0.0, 0.3333, 0.4578], ["C", 1.0, 0.5, 0.4434], ["C", 0.1667, 0.8333, 0.4434], ["C", 0.0, 0.0, 0.4434], ["C", 0.1667, 0.3333, 0.4434], ["C", 0.3333, 0.6667, 0.4434], ["C", 0.3333, 0.1667, 0.4434], ["C", 0.5, 0.5, 0.4434], ["C", 0.6667, 0.8333, 0.4434], ["C", 0.5, 1.0, 0.4434], ["C", 0.6667, 0.3333, 0.4434], ["C", 0.8333, 0.6667, 0.4434], ["C", 0.8333, 0.1667, 0.4434], ["Si", 1.0, 0.5, 0.3998], ["Si", 0.1667, 0.8333, 0.3998], ["Si", 0.0, 0.0, 0.3998], ["Si", 0.1667, 0.3333, 0.3998], ["Si", 0.3333, 0.6667, 0.3998], ["Si", 0.3333, 0.1667, 0.3998], ["Si", 0.5, 0.5, 0.3998], ["Si", 0.6667, 0.8333, 0.3998], ["Si", 0.5, 1.0, 0.3998], ["Si", 0.6667, 0.3333, 0.3998], ["Si", 0.8333, 0.6667, 0.3998], ["Si", 0.8333, 0.1667, 0.3998], ["C", 0.1667, 0.6667, 0.3852], ["C", 0.3333, 0.0, 0.3852], ["C", 0.1667, 0.1667, 0.3852], ["C", 0.3333, 0.5, 0.3852], ["C", 0.5, 0.8333, 0.3852], ["C", 0.5, 0.3333, 0.3852], ["C", 0.6667, 0.6667, 0.3852], ["C", 0.8333, 0.0, 0.3852], ["C", 0.6667, 0.1667, 0.3852], ["C", 0.8333, 0.5, 0.3852], ["C", 0.0, 0.8333, 0.3852], ["C", 0.0, 0.3333, 0.3852], ["H", 0.1667, 0.6667, 0.3605], ["H", 0.3333, 0.0, 0.3605], ["H", 0.1667, 0.1667, 0.3605], ["H", 0.3333, 0.5, 0.3605], ["H", 0.5, 0.8333, 0.3605], ["H", 0.5, 0.3333, 0.3605], ["H", 0.6667, 0.6667, 0.3605], ["H", 0.8333, 0.0, 0.3605], ["H", 0.6667, 0.1667, 0.3605], ["H", 0.8333, 0.5, 0.3605], ["H", 0.0, 0.8333, 0.3605], ["H", 0.0, 0.3333, 0.3605], ["Si", 0.9994, 0.4989, 0.9995], ["Si", 0.1655, 0.8307, 0.9991], ["Si", 0.0027, 0.9984, 1.0], ["Si", 0.1701, 0.3347, 0.0007], ["Si", 0.3348, 0.6636, 0.0004], ["Si", 0.333, 0.1651, 0.0006], ["Si", 0.4995, 0.4989, 0.0008], ["Si", 0.6664, 0.8347, 0.9997], ["Si", 0.4963, 0.9964, 0.9996], ["Si", 0.662, 0.3343, 0.9985], ["Si", 0.8348, 0.6665, 0.9995], ["Si", 0.8373, 0.1678, 0.0], ["C", 0.1678, 0.6653, 0.0136], ["C", 0.3319, 0.9982, 0.0143], ["C", 0.1665, 0.1664, 0.0144], ["C", 0.3343, 0.4994, 0.0153], ["C", 0.4995, 0.8319, 0.0146], ["C", 0.4986, 0.3326, 0.0149], ["C", 0.6671, 0.6671, 0.0135], ["C", 0.8351, 0.9996, 0.014], ["C", 0.6667, 0.1668, 0.0122], ["C", 0.8319, 0.4981, 0.0137], ["C", 0.0008, 0.8327, 0.0146], ["C", 0.0022, 0.3338, 0.0145], ["Si", 0.1669, 0.6665, 0.0576], ["Si", 0.3328, 0.9993, 0.0578], ["Si", 0.1663, 0.1664, 0.0581], ["Si", 0.3334, 0.4999, 0.0585], ["Si", 0.4997, 0.8329, 0.058], ["Si", 0.4999, 0.3332, 0.0581], ["Si", 0.6668, 0.6669, 0.0577], ["Si", 0.8337, 0.9997, 0.0578], ["Si", 0.6666, 0.1669, 0.0572], ["Si", 0.8328, 0.4994, 0.0575], ["Si", 0.0002, 0.8333, 0.0579], ["Si", 0.0004, 0.3334, 0.058], ["C", 0.1667, 0.5, 0.0725], ["C", 0.3333, 0.8333, 0.0725], ["C", 0.1667, 1.0, 0.0725], ["C", 0.3333, 0.3333, 0.0725], ["C", 0.5, 0.6667, 0.0725], ["C", 0.5, 0.1667, 0.0725], ["C", 0.6667, 0.5, 0.0725], ["C", 0.8333, 0.8333, 0.0725], ["C", 0.6667, 1.0, 0.0725], ["C", 0.8333, 0.3333, 0.0725], ["C", 0.0, 0.6667, 0.0725], ["C", 0.0, 0.1667, 0.0725], ["Si", 0.1667, 0.5, 0.1161], ["Si", 0.3333, 0.8333, 0.1161], ["Si", 0.1667, 1.0, 0.1161], ["Si", 0.3333, 0.3333, 0.1161], ["Si", 0.5, 0.6667, 0.1161], ["Si", 0.5, 0.1667, 0.1161], ["Si", 0.6667, 0.5, 0.1161], ["Si", 0.8333, 0.8333, 0.1161], ["Si", 0.6667, 1.0, 0.1161], ["Si", 0.8333, 0.3333, 0.1161], ["Si", 0.0, 0.6667, 0.1161], ["Si", 0.0, 0.1667, 0.1161], ["C", 0.1667, 0.6667, 0.1307], ["C", 0.3333, 0.0, 0.1307], ["C", 0.1667, 0.1667, 0.1307], ["C", 0.3333, 0.5, 0.1307], ["C", 0.5, 0.8333, 0.1307], ["C", 0.5, 0.3333, 0.1307], ["C", 0.6667, 0.6667, 0.1307], ["C", 0.8333, 0.0, 0.1307], ["C", 0.6667, 0.1667, 0.1307], ["C", 0.8333, 0.5, 0.1307], ["C", 0.0, 0.8333, 0.1307], ["C", 0.0, 0.3333, 0.1307], ["Si", 0.1667, 0.6667, 0.1742], ["Si", 0.3333, 0.0, 0.1742], ["Si", 0.1667, 0.1667, 0.1742], ["Si", 0.3333, 0.5, 0.1742], ["Si", 0.5, 0.8333, 0.1742], ["Si", 0.5, 0.3333, 0.1742], ["Si", 0.6667, 0.6667, 0.1742], ["Si", 0.8333, 0.0, 0.1742], ["Si", 0.6667, 0.1667, 0.1742], ["Si", 0.8333, 0.5, 0.1742], ["Si", 0.0, 0.8333, 0.1742], ["Si", 0.0, 0.3333, 0.1742], ["C", 1.0, 0.5, 0.1886], ["C", 0.1667, 0.8333, 0.1886], ["C", 0.0, 0.0, 0.1886], ["C", 0.1667, 0.3333, 0.1886], ["C", 0.3333, 0.6667, 0.1886], ["C", 0.3333, 0.1667, 0.1886], ["C", 0.5, 0.5, 0.1886], ["C", 0.6667, 0.8333, 0.1886], ["C", 0.5, 1.0, 0.1886], ["C", 0.6667, 0.3333, 0.1886], ["C", 0.8333, 0.6667, 0.1886], ["C", 0.8333, 0.1667, 0.1886], ["Si", 1.0, 0.5, 0.2323], ["Si", 0.1667, 0.8333, 0.2323], ["Si", 0.0, 0.0, 0.2323], ["Si", 0.1667, 0.3333, 0.2323], ["Si", 0.3333, 0.6667, 0.2323], ["Si", 0.3333, 0.1667, 0.2323], ["Si", 0.5, 0.5, 0.2323], ["Si", 0.6667, 0.8333, 0.2323], ["Si", 0.5, 1.0, 0.2323], ["Si", 0.6667, 0.3333, 0.2323], ["Si", 0.8333, 0.6667, 0.2323], ["Si", 0.8333, 0.1667, 0.2323], ["C", 0.1667, 0.6667, 0.2468], ["C", 0.3333, 0.0, 0.2468], ["C", 0.1667, 0.1667, 0.2468], ["C", 0.3333, 0.5, 0.2468], ["C", 0.5, 0.8333, 0.2468], ["C", 0.5, 0.3333, 0.2468], ["C", 0.6667, 0.6667, 0.2468], ["C", 0.8333, 0.0, 0.2468], ["C", 0.6667, 0.1667, 0.2468], ["C", 0.8333, 0.5, 0.2468], ["C", 0.0, 0.8333, 0.2468], ["C", 0.0, 0.3333, 0.2468], ["H", 0.1667, 0.6667, 0.2715], ["H", 0.3333, 0.0, 0.2715], ["H", 0.1667, 0.1667, 0.2715], ["H", 0.3333, 0.5, 0.2715], ["H", 0.5, 0.8333, 0.2715], ["H", 0.5, 0.3333, 0.2715], ["H", 0.6667, 0.6667, 0.2715], ["H", 0.8333, 0.0, 0.2715], ["H", 0.6667, 0.1667, 0.2715], ["H", 0.8333, 0.5, 0.2715], ["H", 0.0, 0.8333, 0.2715], ["H", 0.0, 0.3333, 0.2715], ["Zr", 0.6646, 0.1982, 0.8795], ["O", 0.8469, 0.6791, 0.6694], ["O", 0.3865, 0.6338, 0.7554], ["Zr", 0.6075, 0.6783, 0.8185], ["O", 0.6849, 0.3652, 0.7663], ["O", 0.7952, 0.2016, 0.7291], ["Zr", 0.2606, 0.5929, 0.8658], ["Zr", 0.8915, 0.3913, 0.7042], ["O", 0.2063, 0.4801, 0.9106], ["Zr", 0.2758, 0.5723, 0.7109], ["O", 0.0533, 0.816, 0.8432], ["O", 0.3198, 0.7841, 0.8971], ["O", 0.4886, 0.4919, 0.9626], ["O", 0.734, 0.3675, 0.8531], ["O", 0.3005, 0.8742, 0.7836], ["O", 0.8502, 0.8405, 0.7198], ["O", 0.5585, 0.8425, 0.8052], ["O", 0.9843, 0.7714, 0.7576], ["O", 0.6903, 0.9367, 0.7447], ["O", 0.1647, 0.9856, 0.7185], ["Zr", 0.4699, 0.8388, 0.9306], ["O", 0.8801, 0.5588, 0.7227], ["O", 0.6706, 0.3543, 0.6736], ["O", 0.3491, 0.6524, 0.9618], ["O", 0.4091, 0.5738, 0.8427], ["Zr", 0.7625, 0.5794, 0.7618], ["Zr", 0.345, 0.9828, 0.6997], ["Zr", 0.6676, 0.6835, 0.8907], ["O", 0.99, 0.6461, 0.8941], ["Zr", 0.9964, 0.7651, 0.9298], ["O", 0.9195, 0.5866, 0.8047], ["Zr", 0.0059, 0.3539, 0.9311], ["O", 0.4782, 0.9743, 0.9623], ["O", 0.8398, 0.1788, 0.6709], ["Ge", 0.5406, 0.3537, 0.9303], ["O", 0.2863, 0.3775, 0.7274], ["Ge", 0.2202, 0.127, 0.8175], ["O", 0.4822, 0.6509, 0.9127], ["Ge", 0.3499, 0.4966, 0.9374], ["O", 0.6569, 0.9832, 0.9095], ["O", 0.3095, 0.7812, 0.7211], ["Ge", 0.6234, 0.9561, 0.8385], ["O", 0.3328, 0.6523, 0.669], ["Zr", 0.1888, 0.136, 0.9288], ["O", 0.4904, 0.0027, 0.6691], ["Zr", 0.0973, 0.7879, 0.7991], ["Zr", 0.3376, 0.432, 0.7715], ["O", 0.845, 0.6717, 0.9623], ["O", 0.7742, 0.7681, 0.7863], ["O", 0.23, 0.7297, 0.8394], ["O", 0.3139, 0.1441, 0.6693], ["Zr", 0.1806, 0.1834, 0.7014], ["Zr", 0.4455, 0.8515, 0.761], ["O", 0.5169, 0.2078, 0.9065], ["Zr", 0.2489, 0.8948, 0.867], ["O", 0.546, 0.5157, 0.7883], ["O", 0.1532, 0.8197, 0.9616], ["Ge", 0.5602, 0.4055, 0.6974], ["Zr", 0.8875, 0.5708, 0.8514], ["O", 0.7839, 0.1256, 0.8439], ["O", 0.9988, 0.4998, 0.6677], ["O", 0.0214, 0.1651, 0.9145], ["O", 0.6769, 0.8578, 0.6703], ["O", 0.4821, 0.0364, 0.7362], ["O", 0.185, 0.3467, 0.9619], ["O", 0.9997, 0.4895, 0.9619], ["O", 0.3638, 0.3434, 0.9175], ["O", 0.3164, 0.0728, 0.8401], ["O", 0.6108, 0.0954, 0.7858], ["O", 0.6235, 0.5348, 0.7264], ["O", 0.1699, 0.3243, 0.6705], ["O", 0.0114, 0.0003, 0.9611], ["O", 0.8426, 0.2911, 0.9047], ["O", 0.728, 0.6294, 0.8498], ["O", 0.6576, 0.5123, 0.9099], ["O", 0.0918, 0.9871, 0.7936], ["O", 0.8921, 0.1116, 0.7869], ["Zr", 0.9264, 0.9401, 0.7616], ["O", 0.6675, 0.8529, 0.9617], ["O", 0.9994, 0.1134, 0.7281], ["Zr", 0.9835, 0.7717, 0.7042], ["O", 0.3422, 0.2342, 0.7874], ["O", 0.1601, 0.8303, 0.6707], ["O", 0.6435, 0.3393, 0.961], ["Ge", 0.7548, 0.1079, 0.7638], ["Zr", 0.5008, 0.1954, 0.7652], ["O", 0.6594, 0.829, 0.8576], ["O", 0.8615, 0.1721, 0.9621], ["O", 0.327, 0.1639, 0.963], ["Zr", 0.8289, 0.0019, 0.9317], ["O", 0.1584, 0.3726, 0.7939], ["O", 0.1621, 0.9618, 0.9056], ["O", 0.0784, 0.4632, 0.7245], ["O", 0.4473, 0.245, 0.7199], ["O", 0.0587, 0.4381, 0.8514], ["Zr", 0.0044, 0.2628, 0.8255], ["O", 0.9957, 0.0171, 0.671], ["Zr", 0.8094, 0.0069, 0.6996], ["O", 0.4863, 0.4755, 0.6709], ["O", 0.1255, 0.1849, 0.8406], ["O", 0.5042, 0.999, 0.8575], ["O", 0.8474, 0.834, 0.9114]]}, "definitions": "The barrier for holes is the channel's valence edge less the insulator's, and that for electrons is the insulator's conduction edge less the channel's. By our own rule, the glass's valence edge passes over one filled level for every 20 anions, which in oxides usually puts it 0.2 to 0.7 eV under the highest, and with nitrogen can put it further. Its conduction edge passes over up to as many empty levels that are spread over fewer than ten atoms.", "run_times": ["r²SCAN and HSE06 on the channel's crystal (8 atoms): 8 s on 16 vCPUs (Intel Xeon).", "melt, quench and vibrations of the glass with PET-MAD, 6 runs (105 atoms): 1,757 to 3,074 s each on 4 vCPUs (AMD EPYC).", "r²SCAN relaxation of the glass in the DFT code, 6 runs (105 atoms): 167 to 438 s each on 16 vCPUs (AMD EPYC, Intel Xeon).", "levels of the glass in the DFT code, once with HSE06 and twice with dielectric-dependent PBE0, 6 runs (105 atoms): 314 to 462 s each on 16 vCPUs (AMD EPYC, Intel Xeon).", "melt and quench of the insulator on the channel with PET-MAD, 10 runs (270 atoms): 740 to 2,400 s each on 16 vCPUs (AMD EPYC, Intel Xeon).", "r²SCAN relaxation of the stack in the DFT code, 10 runs (366 atoms): 215 to 810 s each on 16 vCPUs (AMD EPYC, Intel Xeon)."]}